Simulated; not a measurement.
{"formula": "BeGaI3", "space_group": "Ama2", "property": "orbital make-up of the electronic states", "method": {"name": "r²SCAN+rVV10, with Löwdin's projections of the states", "program": "our DFT code", "known_error": "In our tests on 61 crystals, our DFT code and VASP agreed within 0.05 eV on a centre and 1 point on a share nine times in ten, but another choice of orbitals often changes a share by 10 to 60% of itself, and typically moves a centre by 0.1 eV, or by 0.3 for an early metal's d and 0.7 for a metal's p."}, "notes": ["Our DFT code projects the states on free atoms' orbitals, made orthogonal by Löwdin's method, and our own script averages over energy, so counts and shares are approximate.", "A shell's centre is the mean energy of the middle 80% of its filled states, over all its element's atoms, and its marks are the means around their 10% and 90% points. Its count includes its share of the bonds, so a formally empty shell has one too.", "Energies are from the valence-band top, and states are counted down to −17 eV. A shell may have gaps between its marks, so its centre is a mean and needn't be a level. Weight in a distant band can pull a mark far out, and the centre too.", "The shares of the highest filled and the lowest empty state are means over any states that are degenerate with them. Those within 0.3 eV can differ, since a flatter band nearby can outweigh that state.", "The rest of the states lies in shells that aren't named, such as most elements' outer s, or in no orbital, as between the atoms.", "These states are calculated without spin–orbit coupling, which would split I 5p.", "The remaining notes are on the crystal's structure and ground state.", "The gap of a halide in r²SCAN+rVV10 is typically 25 to 35% too narrow, by our tests.", "With spin–orbit coupling a gap in r²SCAN+rVV10 is usually too narrow, so it needn't be nearer the real one than the gap without."], "caution": "The crystal's structure or ground state is in some doubt; see the notes after the results.", "values": {"filled_shells": {"Ga 4s": {"electrons_per_atom": 1.9, "centre_eV": -3.33, "lower_mark_eV": -5.1, "upper_mark_eV": -0.3}, "Ga 4p": {"electrons_per_atom": 1.0, "centre_eV": null, "lower_mark_eV": null, "upper_mark_eV": -1.0}, "I 5p": {"electrons_per_atom": 5.1, "centre_eV": -2.1, "lower_mark_eV": -4.4, "upper_mark_eV": -0.6}}, "shares_within_0.3_eV_of_the_valence_band_top_percent": {"I 5p": 70, "Ga 4s": 25, "Ga 4p": 2, "the rest": 3}, "shares_within_0.3_eV_of_the_conduction_band_bottom_percent": {"Ga 4p": 64, "I 5p": 12, "Ga 4s": 1, "the rest": 23}, "shares_of_the_highest_filled_state_percent": {"I 5p": 74, "Ga 4s": 22, "Ga 4p": 2, "the rest": 2}, "shares_of_the_lowest_empty_state_percent": {"Ga 4p": 64, "I 5p": 6, "Ga 4s": 1, "the rest": 29}}, "structure": {"cell": {"a": 4.085, "b": 25.395, "c": 6.678}, "sites": [["Be", "4b", 0.25, 0.1097, 0], ["Ga", "4b", 0.25, 0.3361, 0.0406], ["I", "4b", 0.25, 0.0827, 0.3369], ["I", "4b", 0.25, 0.1999, 0.9173], ["I", "4b", 0.25, 0.4313, 0.3393]], "relaxed_in": "r²SCAN+rVV10", "starting_structure": "a calculated one from the Alexandria database"}, "ground_state": {"method": "r²SCAN+rVV10", "program": "our DFT code", "energy_above_hull_meV_per_atom": 88, "magnetic_order": "none"}, "notes_on_the_results": {"notes": ["Part of Ga 4p lies far down, among the s bands, which pull its lower mark down to −12.1 eV, and can pull its centre too, which comes out at −3.32 eV, so neither is given as a value.", "The remaining notes are on the crystal's structure and ground state.", "The crystal's relaxation moved far from the starting structure."]}, "run_times": {"this_property": ["Our DFT code, r²SCAN+rVV10 single point with density of states (10 atoms, 96 k-points, 1,134-point k-mesh for the density of states): 96 s on 16 vCPUs (Intel Xeon)."]}}